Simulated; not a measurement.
{"material": "amorphous W₅₆B₂₆Mg₁₈", "family": "amorphous metals", "design": {"base": "W", "second": "Mg", "second_percent": 18, "third": "B", "third_percent": 26, "fourth": null, "fourth_percent": 0}, "nominal_atomic_percent": {"B": 26.0, "Mg": 18.0, "W": 56.0}, "method": "One cell of this glass, which learned potentials quenched from the melt and DFT then relaxed. One cell's values scatter about the glass's. So fast a quench leaves more disorder than a real glass has, and the composition may really crystallise or unmix. VASP then calculated the cells in r²SCAN at one k-point, without spin. A cell counts as relaxed if no force is over 0.15 eV/Å. For the moduli, our DFT code relaxed the atoms of this cell further, to a tolerance of 0.01 eV/Å, in r²SCAN at one k-point, at VASP's volume and with spin treated as in VASP. No atom moved by more than 0.02 Å. Our DFT code then relaxed the atoms again under each of six strains, at ±1%. A cell gives no moduli if an atom then moves by over 0.15 Å. One k-point is coarse for a metal, so a finer mesh could move the moduli either way. The moduli are Voigt's averages, an upper bound. Neighbours are counted within the mean of their solid-angle shells (but within 0.4 Å of the sum of their covalent radii for a pair of B or P with B, Si, P or Ge), and their means are over the atoms. The mean bond length averages each kind of bond's median. The formation energy is from the elements' crystals and molecules, whose runs had their own cutoff and k-meshes, with no correction.", "check_against_measurements": {"summary": "Against measurements on amorphous metals, this method's mean error, and its root-mean-square error in a change, were: density 3% high and 9% (31 cases); Young's modulus 9% low and 17% (58 cases, and 2 with no value). Over amorphous materials of all sorts, they were 1% high and 2% for 50 bond lengths, and 1% high and 13% for 53 coordination numbers. No formation energy or thermal conductivity was compared. Magnetisations were compared almost only for alloys rich in Fe, Co and Ni. The spins start parallel, so a dilute alloy can keep a moment here and really be no ferromagnet, as Co₄₅Y₅₅ did, with 0.12 T. Moduli for which DFT relaxed the atoms under strain, as here, weren't compared with measurements. In those that were, a learned potential proposed how the atoms shift, which relaxes them less fully, and so gives stiffer values. So this record's method is probably further below measured moduli, on average, than that comparison shows.", "properties": {"density": {"bar": "missed, with an error in a change of 9%, against a bar of 5.5% and 80% for predicting no change", "least_change_taken_as_resolved": "10%"}, "Young's modulus": {"bar": "unchecked", "least_change_taken_as_resolved": "22%"}}}, "caution": "Some of these results are doubtful; see the notes after them.", "atoms_in_the_cell": {"B": 26, "Mg": 18, "W": 56}, "density_g_per_cm3": 12.685, "youngs_modulus_gpa": 173.957, "mean_coordination": 11.66, "mean_bond_length_angstrom": 2.711, "formation_energy_ev_per_atom": 0.203, "bulk_modulus_gpa": 175.05, "shear_modulus_gpa": 65.183, "failures": [], "structure_from_the_learned_potential": {"cubic_cell_side_angstrom": 11.324, "positions_angstrom": {"B": [[7.096, 8.232, 10.631], [0.367, 3.288, 2.902], [2.064, 9.033, 4.362], [0.126, 0.13, 3.413], [8.486, 6.662, 6.534], [1.081, 2.808, 5.99], [4.222, 8.215, 0.095], [8.782, 10.997, 6.385], [8.066, 8.44, 0.808], [7.261, 10.996, 5.606], [1.228, 7.7, 8.25], [4.809, 0.189, 0.838], [3.86, 6.069, 2.667], [7.621, 1.545, 1.369], [10.559, 8.956, 5.918], [10.485, 10.806, 2.084], [4.41, 7.927, 7.659], [2.612, 5.911, 5.547], [1.841, 10.656, 3.462], [3.659, 1.512, 4.955], [6.235, 0.248, 1.854], [0.482, 9.164, 7.372], [10.016, 8.6, 9.717], [0.78, 10.858, 7.85], [0.538, 5.004, 2.539], [1.175, 5.826, 1.157]], "Mg": [[7.345, 5.274, 8.523], [5.732, 7.544, 2.864], [10.969, 1.71, 7.549], [1.3, 5.365, 7.666], [6.049, 2.564, 8.522], [1.728, 4.256, 10.533], [4.336, 5.496, 7.774], [10.207, 4.51, 9.24], [3.2, 3.001, 8.455], [10.399, 0.441, 11.032], [10.232, 4.272, 0.719], [6.567, 3.89, 5.797], [1.142, 2.126, 0.977], [1.597, 0.785, 9.58], [8.686, 1.755, 9.213], [3.549, 9.13, 2.511], [9.657, 4.418, 6.381], [7.468, 3.916, 11.042]], "W": [[4.101, 0.552, 2.898], [6.211, 10.132, 3.789], [2.626, 4.081, 2.405], [8.261, 9.964, 10.295], [5.382, 9.101, 9.373], [4.629, 5.568, 4.59], [10.607, 6.785, 1.946], [3.149, 3.608, 5.699], [9.888, 10.162, 8.028], [6.221, 6.947, 6.365], [3.789, 7.922, 5.456], [1.18, 7.635, 5.877], [7.71, 3.534, 2.588], [3.422, 10.259, 10.869], [7.741, 6.162, 4.358], [4.795, 2.965, 3.724], [7.165, 11.103, 7.981], [3.747, 1.698, 10.915], [6.337, 0.444, 10.615], [9.799, 1.761, 2.307], [5.796, 6.55, 10.825], [8.321, 1.692, 6.173], [8.258, 8.897, 5.853], [3.3, 6.165, 0.607], [8.477, 8.457, 3.035], [10.604, 2.084, 4.756], [10.353, 9.08, 0.639], [8.897, 6.872, 10.641], [0.341, 6.804, 10.343], [4.359, 0.308, 8.455], [5.57, 9.605, 6.613], [5.954, 9.505, 0.848], [4.589, 4.268, 10.669], [3.471, 10.616, 5.113], [0.72, 10.614, 5.574], [0.819, 9.425, 9.757], [9.302, 10.899, 4.206], [1.788, 1.713, 3.857], [1.614, 8.192, 0.826], [0.043, 9.016, 3.361], [10.186, 6.891, 4.932], [5.562, 4.988, 1.824], [10.28, 7.404, 7.765], [8.321, 10.78, 1.594], [5.551, 2.368, 1.312], [1.34, 10.784, 1.24], [7.711, 8.088, 8.373], [8.008, 6.118, 1.67], [9.855, 4.524, 3.526], [7.112, 1.26, 3.756], [1.903, 6.768, 3.285], [2.327, 1.076, 6.748], [3.084, 7.532, 9.585], [5.468, 1.074, 6.018], [0.902, 4.621, 4.762], [2.763, 9.516, 7.738]]}}, "structure_relaxed_by_dft": {"cubic_cell_side_angstrom": 11.297, "positions_angstrom": {"B": [[7.079, 8.202, 10.569], [0.366, 3.288, 2.897], [2.049, 8.982, 4.283], [0.12, 0.123, 3.398], [8.483, 6.628, 6.469], [1.128, 2.768, 5.988], [4.242, 8.184, 0.087], [8.734, 10.861, 6.341], [8.035, 8.449, 0.764], [7.199, 10.956, 5.571], [1.199, 7.665, 8.236], [4.749, 0.181, 0.821], [3.888, 6.117, 2.692], [7.639, 1.579, 1.403], [10.494, 8.941, 5.889], [10.437, 10.796, 2.074], [4.346, 7.845, 7.606], [2.615, 5.923, 5.507], [1.819, 10.646, 3.433], [3.62, 1.494, 4.967], [6.208, 0.255, 1.807], [0.49, 9.136, 7.372], [10.004, 8.568, 9.69], [0.787, 10.826, 7.833], [0.548, 4.999, 2.545], [1.162, 5.808, 1.143]], "Mg": [[7.408, 5.241, 8.472], [5.746, 7.543, 2.969], [10.965, 1.696, 7.569], [1.356, 5.364, 7.629], [5.998, 2.564, 8.572], [1.75, 4.295, 10.479], [4.417, 5.436, 7.906], [10.198, 4.542, 9.176], [3.173, 2.983, 8.428], [10.341, 0.463, 11.042], [10.209, 4.274, 0.677], [6.561, 3.814, 5.784], [1.216, 2.196, 0.967], [1.569, 0.756, 9.585], [8.643, 1.766, 9.223], [3.564, 9.119, 2.483], [9.626, 4.411, 6.326], [7.442, 3.975, 11.051]], "W": [[4.082, 0.548, 2.886], [6.145, 10.124, 3.758], [2.67, 4.138, 2.496], [8.271, 9.933, 10.207], [5.369, 9.059, 9.34], [4.646, 5.563, 4.597], [10.61, 6.784, 1.931], [3.178, 3.61, 5.701], [9.852, 10.106, 7.998], [6.19, 6.868, 6.416], [3.797, 7.913, 5.358], [1.177, 7.645, 5.874], [7.65, 3.539, 2.621], [3.407, 10.208, 10.827], [7.701, 6.157, 4.343], [4.749, 2.937, 3.702], [7.123, 11.077, 7.968], [3.737, 1.687, 10.823], [6.347, 0.416, 10.646], [9.86, 1.793, 2.306], [5.787, 6.549, 10.82], [8.364, 1.61, 6.254], [8.141, 8.824, 5.795], [3.286, 6.169, 0.641], [8.428, 8.498, 3.021], [10.566, 2.068, 4.774], [10.31, 9.032, 0.662], [8.875, 6.851, 10.579], [0.359, 6.788, 10.324], [4.367, 0.292, 8.449], [5.543, 9.552, 6.581], [5.952, 9.462, 0.837], [4.55, 4.242, 10.708], [3.411, 10.57, 5.1], [0.714, 10.579, 5.566], [0.788, 9.39, 9.739], [9.272, 10.904, 4.183], [1.746, 1.715, 3.851], [1.626, 8.187, 0.811], [11.288, 9.014, 3.411], [10.18, 6.879, 4.855], [5.558, 5.033, 1.808], [10.25, 7.386, 7.718], [8.275, 10.775, 1.566], [5.538, 2.366, 1.283], [1.31, 10.816, 1.215], [7.692, 8.038, 8.332], [7.998, 6.177, 1.675], [9.825, 4.526, 3.463], [7.068, 1.242, 3.723], [1.899, 6.797, 3.283], [2.331, 1.031, 6.797], [3.093, 7.497, 9.543], [5.443, 1.082, 5.992], [0.923, 4.591, 4.783], [2.792, 9.511, 7.733]]}}, "notes_on_the_results": {"known_limit": "A later test found that the cells of amorphous W₅₆B₂₆Mg₁₈ have partly unmixed. On average, Mg is 36% of the atoms in a cell's richer half and 4% in the other, where a random mix would give about 24% and 11%. The means over the cells may therefore depend on their size, and needn't be a uniform film's."}, "run_times": ["tight r²SCAN relaxation in our DFT code, 6 runs (100 atoms): 17 to 36 s each on 16 vCPUs (AMD EPYC, Intel Xeon).", "r²SCAN relaxations in our DFT code at a strain of each sign, 19 runs (100 atoms): 32 to 106 s each on 16 vCPUs (AMD EPYC, Intel Xeon)."]}